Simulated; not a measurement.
{"property": "capture of carriers at a defect's level", "host": "zinc-blende ZnSe", "formula": "ZnSe", "space_group": "F-43m", "defect": "an interstitial H", "symbol": "H_i", "level": "(+1/0)", "series": ["Capture at the levels of H_i in zinc-blende ZnSe", "Capture at the (+1/0) level of H_i in zinc-blende ZnSe, alone and with a neighbouring defect", "Capture at the (+1/0) level of interstitials in zinc-blende ZnSe", "Capture at the (+1/0) level of interstitial H, in several hosts"], "method": "Every value is calculated by DFT, and not measured, in our plane-wave PAW DFT code. Each is under its method's name: the screened hybrid HSE06; DD-r²SCAN, which is r²SCAN with a share of 1/ε∞ = 0.156 of unscreened exact exchange; the middle-range hybrid HISS; or plain r²SCAN, whose gap is too narrow. The cell has 216 sites, on r²SCAN's lattice, with one mean-value k-point and smooth cutoffs centred on 480 eV (HSE06 and HISS) and 510 eV (DD-r²SCAN and r²SCAN). The defect's runs and the band edges take large frozen cores for Se. Each charge's start came from a search of many sites, shapes and spins in r²SCAN and HSE06, on an earlier build. HSE06 relaxed those starts. To find two states that a downhill path joins, one charge's structure is then given the other charge and relaxed. Each method relaxed both states at those spins, and followed each along the line through the minima, with closed shells kept unpolarised. Lower electronic states were searched for at both minima's structures, and not at the other points. The points take a looser SCF tolerance than the default, which moved a test's energy by under 0.2 meV. Where the carrier leaves its orbital on the defect, the difference of the two curves is extended as a straight line. Levels have Kumagai and Oba's correction (Phys. Rev. B 89, 195205), and count from that method's own band edges. The ions beyond the cell are added, as a second vibration that a point charge displaces, to the relaxation energies, Huang–Rhys factors, light, barriers and cross-sections. Cross-sections follow Alkauskas, Yan and Van de Walle (Phys. Rev. B 90, 075202), on each method's anharmonic curves. All take HSE06's electron–phonon coupling with the bands within 26 meV of the edge, uncorrected for the cell's charge, and a point charge's Sommerfeld factor at HSE06's harmonic mean mass. That analysis is by our own code. There is no spin–orbit coupling, dispersion term, vibrational entropy or narrowing of the gap by vibrations.", "lab_check": {"result": "This kind missed most of the marks that were set before it was compared with measurements. Only its levels passed. The figures are HSE06's, mostly for Si, Ge and GaN, and no gate oxide or silicon nitride was checked.", "levels": "Passed in HSE06 and DD-r²SCAN, and missed in the other two. 55 of 57 were found, and missed by 0.13 eV on average (10% of the gap), and by up to 0.67. DD-r²SCAN's missed by 0.13, HISS's by 0.18 and r²SCAN's by 0.28. Differences within a host missed by 0.14 eV, which is 90% of their mean size, though those over 0.2 eV had the right sign in 93% of pairs. The only three in oxides (Ga₂O₃ and ZnO) were all about 0.4 eV too shallow (34 to 71% of their depth). HSE06's gaps of GaN and AlN are 8% too narrow, and the other hybrids' 5 to 16% too wide. Oxides' gaps may be further off.", "relaxation_energies": "Missed. 20 were too large by 0.17 eV on average (53% of the measured mean), as an offset and not a factor, and the other hybrids' were larger still. In GaN about 0.07 eV of that comes from how the measured ones are defined. Changes within a host were good to 28%, and those over 0.1 eV had the right sign in 96% of pairs. Ten phonon energies were 37% too low, largely as they leave out the ions beyond the cell.", "light": "Missed. All 16 energies were too low, by 0.45 eV on average (17%; DD-r²SCAN's missed by 12% and HISS's by 11%) and by up to 1.3 in ZnO, though changes over 0.2 eV within a host all had the right sign. Ten widths in GaN were within 11% on average, but their order was unreliable.", "cross_sections": "Missed badly. 30 of 44 got a value. The 16 that release under three times their relaxation energy were off by a median factor of 10, and by up to 10⁵. The other 14 were off by a median factor of about 6,000, and by up to 10¹⁰ or more, nearly all too low, as were all 7 at attractive centres.", "barriers": "Missed. The cross-sections' own had a value for only 11, which missed by 0.02 eV on average, or as much as their size. Of the 16 classical barriers on the curves, 8 were under 0.1 eV, and the rest were 0.12 to 2.3 eV. So a high barrier or a small cross-section here doesn't show that the real capture is slow."}, "known_error": "A random sample, of 69 levels of 25 defects, was repeated in HSE06 in a cell about twice as large, at one k-point. In gaps over 2 eV the levels moved by 0.3% of the gap on average, the relaxation energies by 1.5% of their mean and the barriers by 5% of theirs. In narrower gaps those were 1.3%, 7% and 27%, the last mostly in a few cases. Cross-sections typically moved under twofold, but at worst by over 10⁵ (in Ge). By the later, fuller set of those repeats, about one in nine distances between the minima, and one in seven Huang–Rhys factors, moved by 10% or more. Searching 26 crossings in all coordinates changed their barriers by about 20% of their mean, and lowered 5 by over 0.1 eV. In a small cell, VASP's HSE06 repeated 172 sums of the two relaxation energies to 0.3% of their mean in the wider gaps, and to 0.5% in the narrower. In one more it ended in another electronic state, and was 55% higher. A barrier that rests on an extended curve is rough. Searching 61 defects again, with three times the random moves, found a lower state at 7 of their 183 stable charges (4%).", "definitions": "Q is the mass-weighted distance along the straight line from the higher charge's minimum (x = 0) to the lower's (x = 1). A charge's relaxation energy is its energy at the other's structure above its own minimum. Its phonon energy is from the cell's curvature along Q about that minimum, and its Huang–Rhys factor counts the phonons in its relaxation. A barrier on the curves is the least classical energy at which the two states meet, with the carrier at its band's edge. Tunnelling or a crossing off the line can make a real activation energy far lower, and a repulsive centre's field adds to it. Marcus's is (released − λ)²/4λ, for the mean relaxation energy λ, where the two are within twofold. A capture is inverted if it releases more than the final charge's relaxation energy. Light's energies are vertical ones, between the level and that band's edge. They're given where they lie in the gap and both charges keep the carrier on the defect, and don't show that it glows. A width is at half height, for a Gaussian. It takes one vibration along the line for all those in the cell, and so is narrower than they would give wherever soft and stiff ones both take part. A cross-section is for direct capture by many phonons alone, into one final structure, and is the coefficient over √(3kT/m), with the density-of-states mass. It leaves out capture through excited or hydrogen-like states, other vibrations, Auger capture and light, so a real one can be far larger. The carrier is taken to be in its band, though many oxides trap holes by themselves. A host's atom between the sites, with an empty site beside it, has sometimes just swung aside by about 1 Å, with its bonds whole. A small v is a vacancy.", "notes_with_values_in_HSE06_unless_they_name_another_method": ["Some of these results are doubtful; see the notes after them."], "band_gap_eV": {"HSE06": 2.42, "DD-r²SCAN": 2.81, "HISS": 2.86, "r²SCAN": 1.88}, "level_above_valence_band_eV": {"HSE06": 2.23, "DD-r²SCAN": 2.3, "HISS": 2.51, "r²SCAN": 1.78}, "distance_between_the_minima_u½Å": {"HSE06": 8.24, "DD-r²SCAN": 8.18, "HISS": 8.19, "r²SCAN": 8.03}, "longest_move_of_an_atom_Å": {"HSE06": 2.38, "DD-r²SCAN": 2.38, "HISS": 2.38, "r²SCAN": 2.38}, "part_of_each_relaxation_energy_from_ions_beyond_the_cell_eV": 0.06, "states": [{"charge": 1, "net_spin_μB": 0, "structure_in_HSE06": "One H lies between the sites, with 1 Se at 1.47 Å. Of the host's other atoms, these have drawn apart: Se–Zn from 2.45 to 3.60 Å.", "relaxation_energy_eV": {"HSE06": 2.79, "DD-r²SCAN": 2.85, "HISS": 3.19, "r²SCAN": 2.42}, "phonon_energy_meV": {"HSE06": 23, "DD-r²SCAN": 23, "HISS": 24, "r²SCAN": 23}, "Huang_Rhys_factor": {"HSE06": 120.0, "DD-r²SCAN": 120.0, "HISS": 130.0, "r²SCAN": 110.0}}, {"charge": 0, "net_spin_μB": 1, "structure_in_HSE06": "One H lies between the sites, with 4 Zn at 2.42 to 2.43 Å and 6 Se at 2.86 Å.", "relaxation_is_a_rough_one_from_an_extended_curve_in": "HSE06, DD-r²SCAN, HISS and r²SCAN", "relaxation_energy_eV": {"HSE06": 1.38, "DD-r²SCAN": 1.52, "HISS": 1.17, "r²SCAN": 1.12}, "phonon_energy_meV": {"HSE06": 24, "DD-r²SCAN": 23, "HISS": 24, "r²SCAN": 23}, "Huang_Rhys_factor": {"HSE06": 58.0, "DD-r²SCAN": 64.0, "HISS": 48.0, "r²SCAN": 49.0}}], "electron_capture": {"reaction": "H_i(+1) + e⁻ → H_i(0)", "centre": "attractive", "energy_released_eV": {"HSE06": 0.19, "DD-r²SCAN": 0.51, "HISS": 0.35, "r²SCAN": 0.1}, "barrier_rests_on_an_extended_curve_in": "HSE06 and DD-r²SCAN", "Marcus's_barrier_eV": {"DD-r²SCAN": 0.32}, "no_cross_section": "No usable electron–phonon coupling was obtained."}, "hole_capture": {"reaction": "H_i(0) + h⁺ → H_i(+1)", "centre": "neutral", "energy_released_eV": {"HSE06": 2.23, "DD-r²SCAN": 2.3, "HISS": 2.51, "r²SCAN": 1.78}, "Marcus's_barrier_eV": {"DD-r²SCAN": 0.0}, "no_cross_section": "No usable electron–phonon coupling was obtained."}, "agreement_between_methods": {"the_level_lies": {"in the gap's upper half": "HSE06, DD-r²SCAN, HISS and r²SCAN"}, "the_lower_barrier_on_the_curves_is": {"the hole's": "HSE06, DD-r²SCAN, HISS and r²SCAN"}, "the_electron's_capture_is": {"not inverted": "HSE06, DD-r²SCAN, HISS and r²SCAN"}, "the_hole's_capture_is": {"not inverted": "HSE06, DD-r²SCAN, HISS and r²SCAN"}, "range_of_λ_among_the_hybrids_as_percent_of_its_mean": 5}, "atoms_in_HSE06": {"orbital_that_takes_the_carrier": "By Löwdin's projections at x = 0.5 and one k-point, which can make like atoms differ, it has 37% on H1 (mostly s) and 34% on Se1 (mostly p), and 2% on the half of the atoms that is furthest from the defect.", "bonds_and_near_distances_that_change_most_Å_from_+1_to_0": ["Se1–H1 1.466 → 2.863", "Se1–Zn1 3.601 → 2.459", "Se4–Zn1 2.374 → 2.468", "Se2–Zn1 2.375 → 2.460", "Se3–Zn1 2.375 → 2.459", "Se1–Zn3 2.528 → 2.453"], "columns": "atom | place at x = 0, in Å from the defect's middle | move to x = 1, in Å | moments at x = 0 and 1, in μB | Bader charges likewise", "nearest_atoms": ["H1 | 0.00 0.00 0.00 | -0.62 2.21 0.61 | 0.00 0.51 | -0.12 -0.09", "Se1 | -0.84 -0.85 0.84 | 0.23 0.20 -0.23 | 0.00 0.04 | -0.32 -0.84", "Zn1 | 1.24 1.23 -1.24 | -0.45 -0.42 0.45 | 0.00 0.03 | 0.81 0.85", "Zn2 | -2.15 0.88 2.15 | 0.14 -0.07 -0.14 | 0.00 0.03 | 0.85 0.85", "Zn3 | 0.88 -2.16 2.15 | -0.07 0.11 -0.11 | 0.00 0.00 | 0.85 0.85", "Zn4 | -2.15 -2.16 -0.88 | 0.11 0.10 0.07 | 0.00 0.00 | 0.85 0.85", "Se2 | 2.26 2.26 0.64 | -0.02 -0.05 -0.03 | 0.00 0.04 | -0.84 -0.84", "Se3 | -0.64 2.26 -2.26 | 0.03 -0.05 0.02 | 0.00 0.04 | -0.84 -0.84", "Se4 | 2.26 -0.65 -2.27 | -0.06 0.04 0.06 | 0.00 0.00 | -0.84 -0.85", "Se5 | -3.46 2.22 0.61 | -0.02 -0.01 0.01 | 0.00 0.04 | -0.85 -0.84", "Se6 | -0.62 5.07 0.61 | 0.00 0.00 0.00 | 0.00 0.04 | -0.85 -0.84"]}, "curves_in_HSE06": {"columns": "x | Q in u½Å | the cell's energy in eV above its own minimum, of H_i(+1) | of H_i(0). Brackets mark a point that the curve leaves out, as one charge's electrons are changing their state there or before it, and a dash one that wasn't obtained.", "points": ["-0.50 | -4.15 | 1.356 | (1.837)", "-0.38 | -3.11 | 0.662 | (1.169)", "-0.25 | -2.08 | 0.232 | (0.750)", "-0.13 | -1.04 | 0.047 | (0.570)", "0.00 | 0.00 | 0.000 | (0.524)", "0.10 | 0.82 | 0.036 | (0.551)", "0.20 | 1.65 | 0.173 | (0.609)", "0.30 | 2.47 | 0.438 | 0.576", "0.40 | 3.30 | 0.813 | 0.501", "0.50 | 4.12 | 1.249 | 0.412", "0.60 | 4.94 | 1.695 | 0.314", "0.70 | 5.77 | 2.105 | 0.212", "0.80 | 6.59 | 2.438 | 0.114", "0.90 | 7.41 | 2.651 | 0.034", "1.00 | 8.24 | 2.728 | 0.000", "1.13 | 9.28 | 2.683 | 0.081", "1.25 | 10.31 | 2.661 | 0.406", "1.38 | 11.35 | (2.878) | 1.165", "1.50 | 12.39 | (3.665) | 2.681"]}, "host_crystal": {"primitive_cell_Å": ["2.8333 -2.8333 0.0000", "-2.8333 0.0000 -2.8333", "2.8333 2.8333 0.0000"], "supercell_matrix": [[-3, 0, 3], [-3, 0, -3], [-3, -6, -3]], "nearest_image_Å": 17, "means_over_directions_in_r²SCAN": {"optical_permittivity": 6.41, "static_permittivity": 9.46, "mean_longitudinal_optical_phonon_meV": 31}, "masses_of_one_band_and_valley_in_HSE06": {"electron": {"density_of_states": 0.13, "harmonic_mean": 0.13}, "hole": {"density_of_states": 0.92, "harmonic_mean": 0.28}}}, "notes_on_the_results": {"notes_with_values_in_HSE06_unless_they_name_another_method": ["At the other charge's structure H_i(+1) has a lower electronic state than the one whose values are given: by 0.34 eV in HSE06 (net spin 2 μB), 0.45 eV in DD-r²SCAN (net spin 0 μB), 0.45 eV in HISS (net spin 2 μB) and 0.40 eV in r²SCAN (net spin 1.9 μB).", "H_i(0) is never the lowest charge (a negative U), by at least 0.52 eV: +1 and -1 are equal at 1.71 eV from the valence band's edge.", "When the lowest H_i(+1) was given an electron, a carrier stayed spread over the cell as it relaxed.", "In HSE06, DD-r²SCAN, HISS and r²SCAN an atom moves by over 0.6 Å, so one straight vibration describes the change only roughly."]}, "run_times": ["HSE06 relaxation and search for lower electronic states in our DFT code, 4 runs (217 atoms): 41 to 54 s each on one H100.", "HSE06 in our DFT code: both charges' relaxations, the points of both curves, and the searches for lower electronic states (217 atoms): 630 s on one H100.", "HSE06 relaxation of the perfect supercell, and band edges in the primitive cell, in our DFT code (216 atoms): 17 s on one H100.", "DD-r²SCAN in our DFT code: both charges' relaxations, the points of both curves, and the searches for lower electronic states (217 atoms): 790 s on one H100.", "DD-r²SCAN relaxation of the perfect supercell, and band edges in the primitive cell, in our DFT code (216 atoms): 18 s on one H100.", "HISS in our DFT code: both charges' relaxations, the points of both curves, and the searches for lower electronic states (217 atoms): 691 s on one H100.", "HISS relaxation of the perfect supercell, and band edges in the primitive cell, in our DFT code (216 atoms): 26 s on one H100.", "r²SCAN in our DFT code: both charges' relaxations, the points of both curves, and the searches for lower electronic states (217 atoms): 4,523 s on 32 vCPUs (AMD EPYC 9755).", "r²SCAN relaxation of the perfect supercell, and band edges in the primitive cell, in our DFT code (216 atoms): 60 s on 32 vCPUs (AMD EPYC 9755)."]}